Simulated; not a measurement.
{"formula": "BaCo2V2O8", "space_group": "R-3", "property": "band gap", "method": {"name": "HSE06, without phonons or spin–orbit coupling", "program": "dft", "known_error": "In our tests on 44 magnetic insulators of 3d metals, HSE06 missed the measured gap, mostly an edge of absorption, by 0.7 eV on average, and was usually too wide."}, "notes": ["HSE06's band edges were sought on its k-mesh, at points where the ground state's bands lie at or near their edges, and where its own levels pointed to a narrower gap. So a place that symmetry doesn't fix is usually taken from those bands, and is only rough.", "Excitations within a partly filled d shell can absorb light far below this gap.", "Coordinates of k are in the reciprocal axes of the conventional cell.", "The remaining notes are on the crystal's structure and ground state.", "r²SCAN+U can choose the wrong magnetic order, or give one to a crystal that really has none."], "caution": "The crystal's structure or ground state is in some doubt; see the notes after the results.", "structure": {"cell": {"a": 5.077, "c": 22.474}, "sites": [["Ba", "3a", 0, 0, 0], ["Co", "6c", 0, 0, 0.1714], ["V", "6c", 0, 0, 0.4238], ["O", "6c", 0, 0, 0.35], ["O", "18f", 0.014, 0.3323, 0.1135]], "relaxed_in": "r²SCAN+U (U = 2.3 eV on Co and 1 eV on V)", "starting_structure": "a calculated one from the Open Quantum Materials Database"}, "values": {"band_gap_eV": 3.57, "gap_type": "indirect", "valence_top_at": "near k = (0.34, 0.33, 0.03)", "conduction_bottom_at": "zone-boundary point k = (0.5, 0, 0.5)", "least_direct_gap_eV": 3.67, "least_direct_gap_at": "near k = (0.58, −0.16, 0.39)", "sizes_of_the_largest_moments_within_atomic_spheres_μB": {"Co": 2.6}}, "ground_state": {"method": "r²SCAN+U", "program": "dft", "energy_above_hull_meV_per_atom": 8, "band_gap_eV": 2.65, "magnetic_order": "antiferromagnetic"}, "notes_on_the_results": {"notes": ["The remaining notes are on the crystal's structure and ground state.", "The crystal lies 8 meV per atom above another structure of this formula, a measured one (COD 1560796) in space group I4_1/acd."]}, "run_times": {"this_property": ["HSE06 single point with band energies (13 atoms, 49 k-points, bands at 6 k-points, spin-polarised): 53 s on 16 vCPUs (AMD EPYC)."]}}